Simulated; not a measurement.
{"formula": "SrPa(BO3)2", "space_group": "R-3", "property": "relaxed structure and formation energy", "method": {"name": "r²SCAN", "program": "dft", "known_error": "On compounds of Pa to Cm in our tests, with or without rVV10, it missed over 50 measured formation enthalpies by 0.07 to 0.08 eV per atom and 147 volumes by 2.2% on average. Its competing phases and elements may have used any of our builds. Put on one zero, their energies agreed within 0.13 meV per atom in nine of ten, but about one magnetic run in fifty ended in another state."}, "notes": ["A learned potential took the relaxation's first steps, and DFT finished it. No distortion of lower symmetry was looked for, except any that an order of spins or orbitals brings, so the crystal may be unstable against one.", "The values with spin–orbit coupling rest on a further run, with no atom moved and the spins started along c. All the others leave it out. With Pa to Cm we haven't tested the coupling's effect on the formation energy against measurement, and it can differ much between functionals and between programs.", "The hull is built from a list of measured and predicted phases of these elements, in the same method. Most of those were relaxed by a learned potential and then loosely by DFT, which in a few left the potential's cell as it was.", "In our tests the cohesive energies of Th to Cm missed by up to 1 eV per atom.", "Our list of phases has no other structure of this formula, so none was compared.", "Few compounds of Pa have been made, so a missing competing phase is likelier than usual.", "A partly filled 5f shell has several states in r²SCAN, and a calculation can end in one that is up to 0.1 eV per atom above the lowest, with another gap and another ranking of the magnetic orders.", "The moments on protactinium are the spins alone, without the orbital moment, which opposes the spin and is usually as large or larger. The real moments on protactinium, and their order, may be quite different, or they may vanish.", "Protactinium has no stable isotope, so this crystal is radioactive.", "r²SCAN can choose the wrong magnetic order, or give one to a crystal that really has none."], "caution": "Some of these results are doubtful; see the notes after them.", "structure": {"cell": {"a": 5.167, "c": 17.614}, "sites": [["Sr", "3a", 0, 0, 0], ["Pa", "3b", 0, 0, 0.5], ["B", "6c", 0, 0, 0.2452], ["O", "18f", 0.0301, 0.2804, 0.2452]], "relaxed_in": "r²SCAN", "before_relaxation": {"source": "a calculated one from the Alexandria database", "space_group": "R-3", "cell": {"a": 5.21, "c": 17.741}, "sites": [["Sr", "3a", 0, 0, 0], ["Pa", "3b", 0, 0, 0.5], ["B", "6c", 0, 0, 0.2447], ["O", "18f", 0.0334, 0.2817, 0.2449]]}}, "values": {"formation_energy_eV_per_atom": -3.156, "energy_above_hull_meV_per_atom": 59, "cohesive_energy_eV_per_atom": 6.92, "band_gap_eV": 1.1, "gap_is_direct": true, "least_direct_gap_eV": 1.1, "density_g_per_cm3": 5.34, "volume_Å3_per_atom": 13.58, "magnetic_order": "ferromagnetic", "kind_of_order_is_decided_in_this_method": false, "net_moment_μB_per_formula_unit": 1.0, "formation_energy_with_spin_orbit_eV_per_atom": -3.155, "band_gap_with_spin_orbit_eV": 1.01, "dimensions_of_bonding": 3, "is_polar": false, "nearest_neighbours_Å": {"B–O": 1.38, "Pa–O": 2.29, "Sr–O": 2.55}, "neighbours": {"Sr": "6 O at 2.55 Å [SrO₆ octahedron, angles 87 to 93°]", "Pa": "6 O at 2.29 Å [PaO₆ octahedron]", "B": "3 O at 1.38 Å", "O": "1 B at 1.38 Å, 1 Pa at 2.29 Å and 1 Sr at 2.55 Å"}, "lowest_mixture_of_other_formulas": [{"formula": "SrB4O7", "space_group": "Pmn2_1", "share_of_atoms": 0.48, "formation_energy_eV_per_atom": -2.823, "structure_is_from": "the Materials Project"}, {"formula": "SrPa2O6", "space_group": "C2/m", "share_of_atoms": 0.45, "formation_energy_eV_per_atom": -3.865, "structure_is_from": "our own calculations"}, {"formula": "SrB6", "space_group": "Pm-3m", "share_of_atoms": 0.035, "formation_energy_eV_per_atom": -0.527, "structure_is_from": "the Materials Project"}, {"formula": "SrB2O4", "space_group": "P2_1/c", "share_of_atoms": 0.035, "formation_energy_eV_per_atom": -2.923, "structure_is_by_analogy": true}], "energy_above_that_mixture_meV_per_atom": 59}, "notes_on_the_results": {"notes": ["The lowest orders that were compared lie within 1 meV per magnetic atom of each other, so in this method the crystal would order only below about 10 K, if at all, unless other pairs of spins couple more strongly.", "Through its 6 O, Sr shares corners with 6 Pa and 6 B. Through its 6 O, Pa shares corners with 6 Sr and 6 B. Through its 3 O, B shares corners with 3 Sr and 3 Pa.", "The formation energy is relative to fcc Sr (ferromagnetic in r²SCAN, unlike the real metal; the moments lower that metal by about 8 meV per Sr atom), tetragonal Pa, α-rhombohedral B and O₂ molecules.", "The SrB₂O₄ in the mixture lies 7 meV per atom below a measured form, which is in space group Pbcn (COD 2004652).", "The magnetic order is undecided, since the lowest states are too close to rank with confidence.", "The gap depends on the order: in r²SCAN and on the same k-points, another state, with opposed spins and no net moment, has a gap that is 0.09 eV wider.", "The band gap is direct, at Γ. Both edges of the gap belong to the majority spin. r²SCAN puts the filled 5f levels of protactinium too high and the empty ones too low, so the real gap may be much wider than r²SCAN's, as it was by 1.5 to 2 eV in our tests of three dioxides."]}, "run_times": {"relaxation_and_ground_state": ["The learned potential PET-MAD, first guess at the structure, which DFT may not use (10 atoms): 28 s on 4 vCPUs (Intel Xeon).", "r²SCAN single point, 5 runs: from 9 s (10 atoms, 4×4×4 k-mesh, light settings) to 27 s (10 atoms, 245 k-points, spin-polarised) on 4 vCPUs (Intel Xeon), summing to 80 s.", "r²SCAN single point, 4 runs (spin-polarised): from 4 s to 8 s (both of those: 20 atoms, 32 k-points, light settings) on 16 vCPUs, summing to 24 s.", "r²SCAN relaxation (10 atoms, 81 k-points, spin-polarised, 7 steps): 14 s on 16 vCPUs (Intel Xeon).", "r²SCAN single point with band energies, 2 runs (10 atoms, 392 k-points, spin-polarised): 14 s (bands at 33 k-points) and 17 s (bands at 90 k-points) on 16 vCPUs (Intel Xeon).", "r²SCAN single point with band energies (10 atoms, 4×4×4 k-mesh, bands at 8 k-points, spin-polarised): 21 s on 4 vCPUs (Intel Xeon).", "r²SCAN+SOC single point with band energies (10 atoms, 4×4×4 k-mesh, bands at 8 k-points): 33 s on 4 vCPUs (Intel Xeon).", "Together these used 29 vCPU-minutes."]}}